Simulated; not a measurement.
{"film": "amorphous In–Ga oxide (In:Ga = 2:1)", "defect": "an oxygen vacancy", "method": "Plane-wave PAW DFT in VASP 6.6.1, with the potentials In_d, Ga_d_GW, Zn, O and H, at 450 eV, in a periodic amorphous cell of about 72 metal atoms, made self-consistent at the one k-point (¼, ¼, ¼). Each run begins with a rough one in PBEsol, which in a charged cell gives a BRMIX warning, as it starts from neutral atoms. Every run is a single point at a structure that r²SCAN relaxed in our DFT code, in a cell that a learned potential had quenched. A defect's structure is a minimum from a search about one site. It needn't be the lowest there, nor its charge the stable one. The cell has one defect for about 100 O, and a uniform background cancels any charge. Its O are matched to the perfect film's by the least movement, which also names any vacant site, and a distance from the defect is from the nearest of that site and its H. r²SCAN and LAK are meta-GGAs, and HSE06 is a screened hybrid. A shift is a core electron's binding energy, as XPS sees it, less its element's mean in the perfect cell. An initial-state shift has no hole, and is that of the depth of r²SCAN's 1s level, for the metals too. A shift with the hole comes from the cost in total energy of taking an electron from one atom's O 1s, In 3d, Ga 2p or Zn 2p shell and out of the cell, while the valence electrons relax, without spin, and the atoms and the other core electrons are held. That cost less the 1s level's depth is set against its mean over eight O, or two atoms of that metal, drawn at random from the perfect cell, and the difference is added to the initial-state shift. A defect's cell is aligned with the perfect one on the levels of the half of the atoms that lie furthest from the defect. The atoms described are any hydroxyl's O, the nearest metal to any H on metal and, where electrons are trapped, the nearby metal or pair of metals whose spheres gain most s electrons in r²SCAN. Beside an H, those must also match the metals that hold the electrons in our DFT code. If that leaves no O or no metal, the most changed one is added, which is that within 4 Å whose 1s level the defect moves most, up or down. In, Ga and Zn count as bonded to O within 2.65, 2.35 and 2.5 Å, and to H within 2.45, 2.2 and 2.25, and H to O within 1.3.", "film's_making": "The film is modelled by 8 cubic, periodic and stoichiometric cells of 180 atoms, with no surface and no hydrogen of their own. A learned potential cooled each from a melt, at 10 K/ps from 1,900 to 700 K, at no pressure. r²SCAN relaxed the cells to zero pressure, though a cube keeps a shear stress of about 1 GPa, and aged them: it put a vacancy (neutral, and +2) or a proton at each O, or a hydride beside each metal atom, relaxed, undid that and relaxed again, and kept any form that was over 0.04 eV lower with no O–O or metal–metal bond. A wider search can still find lower ones. A sputtered or ALD film isn't made so, and its structure may differ.", "known_errors": "An initial-state shift can have the wrong sign beside a defect: in our first 450 or so defects, r²SCAN's hole added 0.4 to 1.0 eV at a hydroxyl, and took 0.3 to 1.0 eV from a metal with trapped electrons, 0.2 ± 0.1 from a hydride's metal and 0.1 ± 0.2 from an O beside a vacancy. Beside a charged defect that was alone, with no free carriers, the shifts would be roughly 0.2 eV higher for each positive charge and lower for each negative one, which can be 100% of them, and that isn't added. The few drawn atoms leave the zero of the shifts with a hole unsure by about 0.04 eV, or 8% of a shift of 0.5 eV. In five defects' cells, a cutoff of 600 eV or four k-points moved r²SCAN's shifts by at most 0.01 eV, or 2% of their mean size. Between gases, such shifts were within about 5% of those of PySCF with all electrons, though each metal had only two or three gases. No larger cell was tried, and no second code has repeated a film.", "lab_check": "Against hydroxyls' measured O 1s shifts in eight crystalline hydroxides and oxyhydroxides, r²SCAN's were 14% (0.16 eV) off on average, mostly too small, which passes our bar of 25%. LAK's and HSE06's were 12% off. In amorphous InGaZnO₄, ZnGa₂O₄ and ZnAl₂O₄, seven separations of O 1s from a metal's line, less the same in that metal's own oxide, were 92% (0.23 eV) off in r²SCAN, which misses that bar, though the sources themselves scatter by 0.1 to 0.3 eV. The shifts of metal–metal bonds in GaSe and InSe had the right sign and were 33% too small, but are too few for a test. No shift at a vacancy or a hydride was checked.", "series": "XPS shifts: oxygen vacancies in amorphous In–Ga oxide (In:Ga = 2:1)", "cell": {"name": "cell 1, site 125", "atoms_with_no_defect": "In48 Ga24 O108", "side_Å": 13.25, "film's_density_g/cm³": 6.44}, "charge": "+2", "metals_about_the_vacant_site_in_the_perfect_film": "InGa2", "atoms_within_4_Å_of_the_defect_or_described_below,_by_their_numbers_in_this_cell,_xyz_in_Å": "the vacant site: 0.00 0.00 0.00; O 168: 1.00 -0.27 -1.76; Ga 67: 0.81 0.79 2.03; Ga 54: -0.02 -1.86 -1.46; In 45: -0.72 1.10 -2.05; O 123: -1.50 -0.90 -2.03; O 98: 0.73 -2.60 0.03; O 178: -0.54 2.61 -0.64; O 162: 2.19 -0.36 1.61; O 145: -0.77 1.97 1.82; Ga 66: -2.09 2.26 0.48; Ga 57: 2.31 -2.00 0.71; O 173: -2.72 1.25 -0.99; In 21: -3.40 -0.66 -0.25; Ga 62: 2.50 0.65 -2.33; O 93: 0.05 0.14 3.59; O 114: 2.59 2.21 -1.33; O 141: -3.15 0.82 1.65; O 118: -2.64 -2.56 -0.03; O 74: 1.82 2.25 2.36", "about_this_form": ["This form is a minimum in r²SCAN, but not in HSE06. Relaxing it in HSE06 in our DFT code led to another structure, with a move of 0.7 Å. All values here, HSE06's included, are at r²SCAN's structure.", "The perfect film here is a lower form of the cell, to which the search for this defect led, though the drawn atoms are the first form's.", "The film doesn't go back once this defect is undone, so its changes include a lasting rearrangement."], "atoms": [{"line": "O 1s of atom 145", "is": "the most changed O within 4 Å", "neighbours_(and_how_many_O_each_metal_has)": "Ga at 1.90 Å (5 O), Ga at 1.99 Å (4 O), In at 2.13 Å (6 O), In at 2.43 Å (6 O)", "from_the_defect_Å": 2.79, "in_the_perfect_film": "Ga at 1.80 Å (4 O), In at 2.05 Å (6 O), In at 2.11 Å (6 O)", "moved_from_there_Å": 0.68, "initial-state_shift_in_r²SCAN_eV": 0.66, "of_which_the_change_from_the_perfect_film_eV": 0.98, "shift_with_the_hole_eV": {"r²SCAN": 0.56, "LAK": 0.56, "HSE06": 0.58}}, {"line": "Ga 2p of atom 67", "is": "the most changed metal within 4 Å", "neighbours": "O at 1.81, 1.85, 1.85 and 1.99 Å; nearest metal In at 3.05 Å", "from_the_defect_Å": 2.32, "in_the_perfect_film": "O at 1.83, 1.86, 1.87 and 1.92 Å; nearest metal Ga at 3.22 Å", "moved_from_there_Å": 0.56, "initial-state_shift_in_r²SCAN_eV": 0.68, "of_which_the_change_from_the_perfect_film_eV": 0.75, "shift_with_the_hole_eV": {"r²SCAN": 0.63, "LAK": 0.62, "HSE06": 0.7}}], "other_atoms_within_4_Å": {"columns": "the atom (and its neighbours), its distance from the defect in Å, its initial-state shift in r²SCAN, and the change in that from the perfect film, in eV", "rows": ["O 168 (InGa2, was In2Ga) 2.04 0.61 0.78", "Ga 54 (4 O, was 5 O) 2.36 0.48 0.49", "In 45 (5 O, was 6 O) 2.43 0.38 -0.03", "O 123 (In3Ga) 2.69 0.26 0.02", "O 98 (InGa2) 2.70 0.00 0.24", "O 178 (In2Ga) 2.74 -0.14 -0.04", "O 162 (InGa2) 2.75 0.53 0.48", "Ga 66 (5 O, was 4 O) 3.11 0.38 0.30", "Ga 57 (4 O) 3.14 -0.25 0.07", "O 173 (In3Ga) 3.15 0.40 -0.07", "In 21 (6 O, was 5 O) 3.48 0.48 -0.11", "Ga 62 (4 O) 3.48 0.58 0.09", "O 93 (In3Ga) 3.59 0.58 0.00", "O 114 (In2Ga) 3.65 0.40 0.12", "O 141 (In2Ga2, was In2Ga) 3.65 0.36 0.45", "O 118 (In2Ga, was InGa2) 3.68 0.26 -0.37", "O 74 (In2Ga) 3.74 -0.15 0.29"]}, "initial-state_shifts_in_r²SCAN_of_the_cell's_107_O": {"mean_change_from_the_perfect_film_of_the_12_within_4_Å_eV": 0.24, "greatest_eV": {"here": 0.98, "at_the_same_sites_in_the_perfect_film": 0.89}, "number_over_+0.8_eV": {"here": 3, "at_the_same_sites_in_the_perfect_film": 1}}, "rough_addition_to_the_shifts_beside_the_defect_if_it_were_alone,_with_no_background_or_free_carriers,_as_a_point_charge_in_the_film's_calculated_static_permittivity_eV": 0.34, "mean_seconds_for_one_hole_on_16_vCPUs,_with_the_last_two_starting_from_r²SCAN's_orbitals": {"the start in PBEsol": 216, "r²SCAN": 365, "LAK": 578, "HSE06": 2304}, "run_times": ["r²SCAN ground state, with core levels and field gradients, in VASP, 2 runs (179 to 180 atoms): 625 to 1,116 s each on 16 vCPUs (AMD EPYC).", "single points with a core hole in r²SCAN, then LAK, then HSE06, in VASP, 2 runs (179 atoms): 3,399 to 3,532 s each on 16 vCPUs (Intel Xeon).", "LAK ground state, with core levels and field gradients, in VASP (179 atoms): 1,140 s on 16 vCPUs (AMD EPYC).", "HSE06 ground state, with core levels and field gradients, in VASP (179 atoms): 3,599 s on 16 vCPUs (AMD EPYC)."]}